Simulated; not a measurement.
{"formula": "NiSbF", "space_group": "Pmmn", "property": "relaxed structure and formation energy", "method": {"name": "r²SCAN", "program": "dft", "known_error": "On oxides and halides in our tests, it missed measured formation enthalpies by 0.07 eV per atom and volumes by 1% on average. Its competing phases and elements may have used one too. Put on one zero, their energies agreed within 0.13 meV per atom in nine of ten, but about one magnetic run in fifty ended in another state."}, "notes": ["The values with spin–orbit coupling rest on a further run, with no atom moved and the spins started along c. All the others leave it out.", "The hull is built from a list of measured and predicted phases of these elements, in the same method. Most of those were relaxed by a learned potential and then loosely by DFT, which in a few left the potential's cell as it was.", "In our tests the cohesive energies of 22 transition metals missed by 0.4 eV per atom on average, and a compound carries its elements' errors in proportion.", "The states at the Fermi level are averaged over about 0.1 eV.", "Our list of phases has no other structure of this formula, so none was compared.", "Without a U, r²SCAN can turn an insulating oxide or halide with moments into a metal."], "caution": "Some of these results are doubtful; see the notes after them.", "structure": {"origin_choice": 2, "cell": {"a": 3.136, "b": 4.179, "c": 6.724}, "sites": [["Ni", "2a", 0.25, 0.25, 0.2108], ["Sb", "2a", 0.25, 0.25, 0.8141], ["F", "2a", 0.25, 0.25, 0.4994]], "relaxed_in": "r²SCAN", "before_relaxation": {"source": "a calculated one from the Open Quantum Materials Database", "space_group": "Pmn2_1", "cell": {"a": 3.287, "b": 6.685, "c": 3.989}, "sites": [["Ni", "2a", 0, 0.2159, 0], ["Sb", "2a", 0, 0.8244, 0], ["F", "2a", 0, 0.5043, 0.0152]]}}, "values": {"formation_energy_eV_per_atom": -0.839, "energy_above_hull_meV_per_atom": 410, "cohesive_energy_eV_per_atom": 3.53, "band_gap_eV": 0.0, "states_at_fermi_level_per_eV_per_atom": 0.39, "unenhanced_sommerfeld_coefficient_mJ_per_K2_per_mol_of_atoms": 0.92, "density_g_per_cm3": 7.52, "volume_Å3_per_atom": 14.69, "magnetic_order": "ferromagnetic", "kind_of_order_is_decided_in_this_method": false, "net_moment_μB_per_formula_unit": 0.18, "formation_energy_with_spin_orbit_eV_per_atom": -0.835, "band_gap_with_spin_orbit_eV": 0.0, "dimensions_of_bonding": 3, "is_polar": false, "nearest_neighbours_Å": {"Ni–F": 1.94, "Sb–F": 2.12}, "neighbours": {"Ni": "1 F at 1.94 Å and 5 Sb (4 at 2.62 and 1 at 2.67 Å)", "Sb": "1 F at 2.12 Å, 5 Ni (4 at 2.62 and 1 at 2.67 Å) and 2 Sb at 3.14 Å", "F": "1 Ni at 1.94 Å and 1 Sb at 2.12 Å (Ni–F–Sb 180°)"}, "shortest_distances_of_other_pairs_Å": {"Ni–Ni": 3.14}, "lowest_mixture_of_other_formulas": [{"formula": "NiSb", "space_group": "P6_3/mmc", "share_of_atoms": 0.533, "formation_energy_eV_per_atom": -0.255, "structure_is_from": "the Materials Project"}, {"formula": "SbF3", "space_group": "Ama2", "share_of_atoms": 0.267, "formation_energy_eV_per_atom": -2.482, "structure_is_from": "the Materials Project"}, {"formula": "NiF2", "space_group": "P4_2/mnm", "share_of_atoms": 0.2, "formation_energy_eV_per_atom": -2.256, "structure_is_from": "the Materials Project"}], "energy_above_that_mixture_meV_per_atom": 410}, "notes_on_the_results": {"notes": ["DFT reaches this structure both by itself and after a learned potential has taken the relaxation's first steps. No distortion of lower symmetry was looked for, except any that an order of spins or orbitals brings, so the crystal may be unstable against one.", "The crystal's relaxation began in space group Pmn2_1 with 6 atoms in the primitive cell, and ended within 0.03 Å of the higher symmetry of space group Pmmn.", "The formation energy is relative to ferromagnetic fcc Ni, rhombohedral Sb and F₂ molecules.", "The magnetic order is undecided, since the lowest states are too close to rank with confidence. DFT often gives a metal weak moments that the real one lacks, so this one's may not be real.", "Its states at the Fermi level have no value with spin–orbit coupling, since the ground state and the further runs with it and without it don't all have the same net moment, which may or may not be the coupling's doing."]}, "run_times": {"relaxation_and_ground_state": ["The learned potential PET-OMat, first guess at the structure, which DFT may not use (6 atoms): 11 s on 4 vCPUs (AMD EPYC).", "r²SCAN single point, 15 runs (6 atoms): from 11 s (108 k-points, spin-polarised) to 32 s (990 k-points, spin-polarised) on 4 vCPUs (AMD EPYC), summing to 4.6 min.", "r²SCAN single point, 8 runs (12 atoms, spin-polarised, light settings): from 8 s (252 k-points) to 21 s (240 k-points) on 16 vCPUs, summing to 1.8 min.", "r²SCAN relaxation, 5 runs (spin-polarised): from 21 s (6 atoms, 990 k-points, 5 steps) to 50 s (12 atoms, 216 k-points, 8 steps) on 16 vCPUs (AMD EPYC), summing to 2.7 min.", "r²SCAN relaxation, 2 runs (6 atoms): 33 s (432 k-points, 7 steps) and 55 s (180 k-points, spin-polarised, 11 steps) on 4 vCPUs (AMD EPYC).", "r²SCAN single point with band energies (6 atoms, 990 k-points, bands at 414 k-points, spin-polarised): 16 s on 16 vCPUs (AMD EPYC).", "r²SCAN single point with density of states (6 atoms, 315 k-points, 2,520-point k-mesh for the density of states, spin-polarised): 10 s on 16 vCPUs (AMD EPYC).", "r²SCAN+SOC single point with density of states (6 atoms, 315 k-points, 2,520-point k-mesh for the density of states): 55 s on 16 vCPUs (AMD EPYC).", "Together these used 2.0 vCPU-hours."]}}